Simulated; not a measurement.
{"formula": "Ac6NpO12", "space_group": "R-3", "property": "electric field gradients and quadrupole couplings", "method": {"name": "r²SCAN+U (U = 1 eV on Np)", "program": "dft", "known_error": "In our tests on 74 crystals, none a known magnet or with a U, 83 quadrupole couplings lay typically 10% from the measured ones, but small ones can be far off, and in four salts with nearly degenerate d orbitals Fe's Mössbauer splittings were mostly 1.6 to 3 times too large."}, "notes": ["The gradients are for atoms at rest. Vzz is the tensor's principal value of largest size. A coupling is the size of eQVzz/h, for the isotope's tabulated quadrupole moment Q (Stone, IAEA, INDC(NDS)-0833, 2021). A site's number counts its element's sites in the structure's order.", "Spin–orbit coupling is left out, which can move the gradients at and beside Np. In our tests it moved some heavy elements' by next to nothing, and Bi's in Bi₂Se₃ by over half.", "We haven't compared a gradient at Ac with measurement, so the known error doesn't cover it.", "The gradients are those of the magnetic state, whose order, uneven filling of the orbitals or slight distortion can give a site a gradient or an asymmetry that the structure's symmetry forbids. Where it makes a site's atoms differ, the largest is given. An NQR line leaves out the hyperfine field of that order, which would split it.", "The remaining notes are on the crystal's structure and ground state.", "The ground state's moments on neptunium are the spins alone, without the orbital moments that spin–orbit coupling brings. The real moments on neptunium, and their order, may be quite different, or they may vanish.", "With spin–orbit coupling a gap in r²SCAN+U is usually too narrow, so it needn't be nearer the real one than the gap without.", "r²SCAN+U can choose the wrong magnetic order, or give one to a crystal that really has none."], "caution": "The crystal's structure or ground state is in some doubt; see the notes after the results.", "structure": {"cell": {"a": 10.789, "c": 10.318}, "sites": [["Ac", "18f", 0.046, 0.2536, 0.6488], ["Np", "3a", 0, 0, 0], ["O", "18f", 0.0379, 0.2273, 0.4046], ["O", "18f", 0.0408, 0.183, 0.8953]], "relaxed_in": "r²SCAN+U (U = 1 eV on Np)", "starting_structure": "a calculated one from the Alexandria database"}, "values": {"sites": {"Ac": {"Vzz_1e21_V_per_m2": -38.2, "asymmetry": 0.68}, "Np": {"Vzz_1e21_V_per_m2": null}, "O1": {"Vzz_1e21_V_per_m2": 1.94, "asymmetry": 0.73, "Vzz_axis": "at 77° to its shortest bond (to Ac)", "isotope": "17O", "quadrupole_coupling_size_MHz": 1.2, "highest_NQR_line_MHz": 0.333}, "O2": {"Vzz_1e21_V_per_m2": 2.34, "asymmetry": 0.27, "Vzz_axis": "at 14° to its shortest bond (to Np)", "isotope": "17O", "quadrupole_coupling_size_MHz": 1.45, "highest_NQR_line_MHz": 0.429}}}, "ground_state": {"method": "r²SCAN+U", "program": "dft", "energy_above_hull_meV_per_atom": 0, "magnetic_order": "ferromagnetic", "kind_of_order_is_decided_in_this_method": false}, "notes_on_the_results": {"notes": ["In 10²¹ V/m², Vzz comes out as +48.7 (asymmetry 0.00) at Np. That isn't given as a value, since the f shell may be partly filled, and this calculation can't be relied on for which of its orbitals are filled.", "By Löwdin's projections, O1's p orbital along the axis of Vzz holds 1.60 electrons, and the two across it 1.63 each on average; O2's p orbital along the axis of Vzz holds 1.52 electrons, and the two across it 1.62 each on average. These counts move charge from anions to cations, so they compare only between sites with like neighbours, and to about 0.03 electron. In our tests an imbalance of under 0.2 electron followed the gradient poorly.", "The remaining notes are on the crystal's structure and ground state.", "The magnetic order is undecided, since the lowest states are too close to rank with confidence. The spins lie 7.1 Å or more apart and hardly couple, so they would be paramagnetic at all but the lowest temperatures.", "The electrons with a U may settle in several states, and this is the lowest that a search found in this cell."]}, "run_times": {"this_property": ["r²SCAN+U single point with electric field gradients (19 atoms, 128 k-points, spin-polarised): 21 s on 16 vCPUs (AMD EPYC).", "r²SCAN+U single point (19 atoms, 128 k-points, spin-polarised): 24 s on 16 vCPUs (AMD EPYC).", "Together these used 12 vCPU-minutes."]}}